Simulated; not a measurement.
{"formula": "K2PrNpO6", "space_group": "Fm-3m", "property": "refractive index and optical absorption", "method": {"name": "r²SCAN by independent particles, moved to HSE06's gap, without excitons, local fields, phonons or spin–orbit coupling", "program": "our DFT code", "known_error": "We have no test with 4f electrons held in the core, and in our tests on 54 other crystals with direct gaps over 1.2 eV, it missed the refractive index measured below the gap by 3% on average."}, "notes": ["The onsets share the error of HSE06's gap. In our three tests on gaps that end in an empty f level, HSE06 without spin–orbit coupling lay 0 to 1.1 eV above the measured optical gap.", "Coordinates of k are in the reciprocal axes of the conventional cell.", "The remaining notes are on the crystal's structure and ground state.", "Pr is calculated as trivalent, with its 4f electrons held in the core, so their moment and levels are left out. Its PAW file is pslibrary's, regenerated with an added f projector that was set by agreement with VASP.", "With spin–orbit coupling a gap in r²SCAN is usually too narrow, so it needn't be nearer the real one than the gap without.", "The ground state's values with spin–orbit coupling are our DFT code's without it, plus the changes that VASP finds in r²SCAN, since our DFT code can't add it with our PAW files that hold 4f electrons in the core."], "caution": "Some of these results are doubtful; see the notes after them.", "values": {"refractive_index_at_long_wavelengths": 1.99, "electronic_permittivity": 3.95, "refractive_index_at_589_nm": 2.06, "abbe_number": 19, "onset_of_direct_absorption_at_1_per_μm_eV": 4.06, "onset_above_band_gap_eV": 0.86, "onset_of_direct_absorption_at_10_per_μm_eV": 4.14, "direct_absorption_at_589_nm_per_μm": 0, "efficiency_of_an_ideal_solar_cell_0.5_μm_thick_by_direct_absorption_percent": 0.1}, "structure": {"cell": {"a": 8.755}, "sites": [["K", "8c", 0.25, 0.25, 0.25], ["Pr", "4a", 0, 0, 0], ["Np", "4b", 0.5, 0.5, 0.5], ["O", "24e", 0.2701, 0, 0]], "relaxed_in": "r²SCAN", "starting_structure": "a calculated one from the Alexandria database"}, "ground_state": {"method": "r²SCAN", "program": "our DFT code", "energy_above_hull_meV_per_atom": 32, "magnetic_order_without_4f_moments": "none"}, "notes_on_the_results": {"notes": ["Every transition is moved up by 1.72 eV, which makes the least direct gap 3.21 eV, as in HSE06. That is also its band gap, to within 0.02 eV.", "The transition across r²SCAN's least direct gap, at a point near k = (0.33, 0.33, 0), is forbidden or nearly so: its Kane energy 2|p|²/m is under 0.01 eV. No transition at that point up to 3.0 eV higher has a mean Kane energy of 1 eV.", "Direct absorption that is under 1 per μm, but can still matter in a thick piece, begins at the least direct gap of 3.21 eV.", "Up to 10 eV, the mean ε₂, smoothed by 0.1 eV, has peaks of 6.3 at 4.5 eV, 6.0 at 6.0 eV, 6.2 at 7.2 eV and 3.9 at 8.8 eV.", "Sunlight (AM1.5G) offers 1.1 mA/cm² above the band gap of 3.20 eV, of which a film 500 nm thick on a mirror, with no reflection at its front, absorbs 0.0. With only the radiative loss of a perfect absorber with that gap, a film's efficiency would be 0.1%. That is as uncertain as the absorption near the edge.", "The shift exceeds the gap that it corrects, so the strength of the absorption near the edge is uncertain. With an empty 5f shell, the real absorption can begin far under HSE06's gap. UO₃'s begins about 1 eV under it (Wei et al., Chem. Sci. 16, 6744, 2025), and uranyl salts absorb from 2.5 eV (Skrodzki et al., Sci. Rep. 8, 11629, 2018), though our HSE06 gives UO₂F₂ a gap of 5.0 eV. If p, d or f levels of Np form a band edge, spin–orbit coupling mixes them, which can brighten a weak or forbidden transition, though not one that parity forbids. The 4f electrons of Pr are held in the core, so every transition from or to them is missing, and the real crystal can absorb light below these onsets. r²SCAN misplaces the f levels of Np, so the transitions from or to them are unreliable.", "Spin–orbit coupling, which is left out, narrows the least direct gap by an estimated 0.40 eV, and may move the onsets by as much. A solar cell's efficiency could be far from this one.", "The remaining notes are on the crystal's structure and ground state.", "Pr's filled 4f level can really lie above the anions' bands, and narrow the gap greatly. Pr is really tetravalent in oxides such as PrO₂, but is held trivalent here. By this crystal's formula, its anions need more than three electrons from each Pr, so it may really hold Pr⁴⁺, with another gap, a smaller volume and a lower energy.", "The ground state's band edges weren't searched for again with spin–orbit coupling, so its gap with that may be too wide."]}, "run_times": {"this_property": ["Our DFT code, HSE06 single point with band energies (10 atoms, 5×5×5 k-mesh, bands at 4 k-points): 71 s on 16 vCPUs (Intel Xeon).", "Our DFT code, r²SCAN single point with independent-particle optics, 2 runs (10 atoms, 5×5×5 k-mesh): 13 s (1 k-point for the optics, 31 empty bands) and 69 s (52 empty bands, k·p interpolation between the k-points) on 4 vCPUs (Intel Xeon).", "Together these used 24 vCPU-minutes."]}}